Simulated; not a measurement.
{"formula": "Bi6WO12", "space_group": "R-3", "property": "refractive index and optical absorption", "method": {"name": "r²SCAN with spin–orbit coupling, by independent particles, with the shift that would give HSE06's gap without the coupling, and without excitons, local fields or phonons", "program": "dft", "known_error": "In our tests it missed 15 measured gaps of compounds of Tl, Pb or Bi by 0.4 eV on average, mostly too low, and eight refractive indices were 4% too high."}, "notes": ["Each transition is smeared by 0.1 eV, which limits how well an onset is placed.", "Local fields would lower the index and the absorption most for light polarised perpendicular to its chains.", "The onsets share the error of HSE06's gap. In our tests on 25 oxides of early transition metals to which it gave 2 to 4 eV, HSE06 missed the measured gap, mostly an edge of absorption, by 0.4 eV on average, and was usually too wide.", "The remaining notes are on the crystal's structure and ground state.", "With spin–orbit coupling a gap in r²SCAN is usually too narrow, so it needn't be nearer the real one than the gap without."], "structure": {"cell": {"a": 10.446, "c": 9.353}, "sites": [["Bi", "18f", 0.0466, 0.2374, 0.6599], ["W", "3a", 0, 0, 0], ["O", "18f", 0.041, 0.1686, 0.8835], ["O", "18f", 0.0394, 0.1994, 0.3861]], "relaxed_in": "r²SCAN", "starting_structure": "a calculated one from the Alexandria database"}, "values": {"refractive_index_at_long_wavelengths": 2.46, "electronic_permittivity": 6.06, "refractive_index_at_589_nm": 2.61, "refractive_index_at_589_nm_by_polarisation": {"across c": 2.62, "along c": 2.6}, "birefringence_at_long_wavelengths": 0.01, "birefringence_at_589_nm": 0.023, "abbe_number": 12, "onset_of_direct_absorption_at_1_per_μm_eV": 3.32, "onset_above_band_gap_eV": 0.43, "onset_of_direct_absorption_at_10_per_μm_eV": 3.53, "direct_absorption_at_589_nm_per_μm": 0, "efficiency_of_an_ideal_solar_cell_0.5_μm_thick_by_direct_absorption_percent": 1.9}, "ground_state": {"method": "r²SCAN", "program": "dft", "energy_above_hull_meV_per_atom": 13, "magnetic_order": "none"}, "notes_on_the_results": {"notes": ["Every transition is moved up by 0.71 eV, which without the coupling would make the least direct gap 3.67 eV, as in HSE06. The coupling narrows r²SCAN's least direct gap by 0.41 eV, to 2.56 eV, which the shift makes 3.26 eV. It narrows r²SCAN's band gap by 0.53 eV, and the same change turns the 3.42 eV in HSE06 into 2.89 eV.", "Some polarisation reaches 1 per μm at 3.26 eV, and at 3.36 eV all of them do, a spread of 0.09 eV. By axis, it is first reached at 3.36 eV across c and 3.26 eV along c.", "Up to 10 eV, the mean ε₂, smoothed, has a peak of 9.7 at 4.9 eV.", "Sunlight (AM1.5G) offers 2.5 mA/cm² above the band gap of 2.89 eV, of which a film 500 nm thick on a mirror, with no reflection at its front, absorbs 0.8 by direct transitions. With only the radiative loss of a perfect absorber with that gap, a film's efficiency would be 1.9%. With so indirect a gap a real film also absorbs with a phonon's help, as silicon does, and could be far more efficient.", "Without the coupling, by the same functional and shift, absorption would reach 1 per μm at 3.70 eV, which is 0.28 eV above its band gap of 3.42 eV; the index at 589 nm would be 2.52; the Abbe number would be 15.3; a film's efficiency would be 0.5%.", "The remaining notes are on the crystal's structure and ground state.", "Without spin–orbit coupling, a wide gap in r²SCAN of an oxide of Bi is typically within about 10% of the measured edge of absorption."]}, "run_times": {"this_property": ["r²SCAN single point (19 atoms, 54 k-points): 4 s on 4 vCPUs (AMD EPYC).", "r²SCAN single point (19 atoms, 144 k-points): 5 s on 16 vCPUs (AMD EPYC).", "HSE06 single point with band energies (19 atoms, 54 k-points, bands at 4 k-points): 1.9 min on 16 vCPUs (AMD EPYC).", "r²SCAN+SOC single point with band energies (19 atoms, 54 k-points, with a search for the band edges over many further k-points): 2.9 min on 16 vCPUs (AMD EPYC).", "r²SCAN+SOC single point with independent-particle optics (19 atoms, 54 k-points, 1,458-point k-mesh for the optics, 134 empty bands): 50 min on 16 vCPUs (AMD EPYC).", "r²SCAN single point with independent-particle optics (19 atoms, 54 k-points, 1,458-point k-mesh for the optics, 67 empty bands): 74 s on 16 vCPUs (AMD EPYC).", "r²SCAN single point with independent-particle optics (19 atoms, 4×4×4 k-mesh, 67 empty bands): 4.2 min on 4 vCPUs (AMD EPYC).", "Together these used 15 vCPU-hours."]}}